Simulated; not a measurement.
{"formula": "CaYPtSi3", "space_group": "Imm2", "property": "plasma frequency and Fermi velocity", "method": {"name": "r²SCAN", "program": "The DFT code and BoltzTraP2 26.3.1", "known_error": "In our tests on 28 metals, its plasma frequencies missed the measured ones by 13% in the median and were mostly too high, most of all in the magnets Fe and FeSn, at 1.7 and 2.6 times the measured."}, "notes": ["BoltzTraP2 interpolated the bands from 322 irreducible k-points. The sums over the Fermi surface are at 300 K, without spin–orbit coupling. The plasma frequency is Drude's, unscreened. All electrons are taken to have one mean free path λ, which isn't calculated. Correlations that make electrons heavier are left out."], "values": {"plasma_frequency_eV": 3.62, "rms_fermi_velocity_1e5_m_per_s": 4.38, "resistivity_times_mean_free_path_1e-16_ohm_m2": 18.8, "lowest_plasma_frequency_eV": 3.49, "highest_plasma_frequency_eV": 3.83, "resistivity_times_mean_free_path_along_best_axis_1e-16_ohm_m2": 14.4, "resistivity_times_mean_free_path_along_worst_axis_1e-16_ohm_m2": 23.2}, "structure": {"cell": {"a": 3.906, "b": 4.197, "c": 14.406}, "sites": [["Ca", "2a", 0, 0, 0], ["Y", "2b", 0, 0.5, 0.2542], ["Pt", "2a", 0, 0, 0.5865], ["Si", "2a", 0, 0, 0.4222], ["Si", "2b", 0, 0.5, 0.6678], ["Si", "2b", 0, 0.5, 0.8296]], "relaxed_in": "r²SCAN", "starting_structure": "a calculated one, made by putting other elements into a structure from the Materials Project or the Crystallography Open Database and relaxing it with the learned potential PET-OMat"}, "ground_state": {"method": "r²SCAN", "program": "dft", "energy_above_hull_meV_per_atom": 80, "magnetic_order": "none"}, "notes_on_the_results": {"notes": ["The plasma frequency is 3.83 eV along a, 3.53 along c and 3.49 along b, with a root mean square of 3.62. On their own k-mesh, these sums have 0.52 states per eV and atom at the Fermi level.", "The resistivity times λ is 14.4 × 10⁻¹⁶ Ω m² along a, 21.3 along c and 23.2 along b, with a harmonic mean of 18.8."]}, "run_times": {"this_property": ["r²SCAN single point with band energies (6 atoms, 392 k-points, bands at 130 k-points): 26 s on 4 vCPUs (AMD EPYC).", "r²SCAN single point with band energies, 2 runs (6 atoms, 392 k-points): 14 s (bands at 322 k-points) and 14 s (bands at 320 k-points) on 16 vCPUs (AMD EPYC).", "BoltzTraP2, band interpolation and Boltzmann transport, 2 runs (6 atoms, 4 bands): 5 s (130 irreducible k-points) and 5 s (322 irreducible k-points) on 4 vCPUs (AMD EPYC).", "Together these used 9.9 vCPU-minutes."]}}